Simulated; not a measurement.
{"material": "amorphous Ca₀.₈Nb₀.₂O₁.₁₁N₀.₁₂ on 4H-SiC", "family": "amorphous insulators on GaN and silicon carbide", "design": {"channel": "4H-SiC", "host": "Ca", "guest": "Nb", "share": 0.2, "nitrogen": 0.1}, "what": "one periodic stack of amorphous Ca₀.₈Nb₀.₂O₁.₁₁N₀.₁₂ and 4H-SiC(0001), with two interfaces", "formula": "Ca36Nb9C120H24N7O60Si120", "method": "Quenched from the melt with the learned potential PET-MAD, and partly relaxed in r²SCAN with the channel's inner planes held. The barriers use this stack's line-up, HSE06 edges for the channel, and dielectric-dependent PBE0 edges for the vibrating glass. The channel is two mirrored halves, whose backs are capped with hydrogen and face each other across a gap.", "check_against_measurements": {"summary": "Barriers for holes were compared with 18 photoemission values from three groups, mostly of simple oxides on GaN. A change of insulator within one group's values was 0.63 eV off, against 1.03 eV for predicting no change, but among the metal oxides alone it was hardly better than predicting no change. Barriers for electrons failed the same check (1.6 eV off, no better than no change), and oxynitrides, the interface's own dipole and the other properties are unchecked.", "properties": {"barrier for holes": {"bar": "missed, with an error in a change of 0.63 eV, where 0.5 was allowed and predicting no change gives 1.03", "least_change_taken_as_resolved": "0.65 eV"}}, "failed": {"barrier for electrons": "an error in a change of 1.63 eV, against a bar of 0.50 and 1.60 for predicting no change"}}, "known_limit": "Against 12 measured cases on GaN and SiC, ten of this method's conduction edges were within about 0.8 eV, as often high as low. MgO's was about 3 eV too low, and that of an oxide of Al and Ti 1.5 eV too high. So a change in the barrier for electrons between insulators was no better than predicting none.", "caveats": ["By our own rule, a cell is partly crystallised if its cations' strongest Bragg peak is over half a perfect crystal's. Glassy ones have 0.15 to 0.4 of it, and some lie between.", "The hybrid's gaps of these glasses can miss those of real films by about 2 eV either way. Silica's is 9.9 eV against a measured 8.9 (Afanas'ev and Stesmans, 2000), and MgO's barriers on GaN are 2.3 eV for holes and 0.1 for electrons, against a measured 1.2 and 2.8 (Supardan and colleagues, 2019)."], "quench_ps": 13.8, "partly_crystallised": false, "strongest_bragg_peak_of_the_cations": 0.242, "barriers_ev": {"electrons": -1.287, "holes": 3.066}, "r2scan_gap_at_one_k_point_ev": 0.115, "largest_force_left_ev_angstrom": 0.374, "structure_from_learned_potential": {"lattice_angstrom": [[9.228, 5.328, 0.0], [-9.228, 5.328, 0.0], [0.0, 0.0, 53.19]], "sites_fractional": [["Si", 0.9937, 0.4984, 0.5153], ["Si", 0.1667, 0.8367, 0.5145], ["Si", 0.9999, 0.0039, 0.5141], ["Si", 0.1673, 0.3387, 0.5147], ["Si", 0.3329, 0.6705, 0.5157], ["Si", 0.3298, 0.1678, 0.5158], ["Si", 0.4987, 0.5015, 0.5155], ["Si", 0.6633, 0.8369, 0.5168], ["Si", 0.4983, 0.0048, 0.5149], ["Si", 0.6643, 0.3344, 0.5165], ["Si", 0.834, 0.6727, 0.516], ["Si", 0.8345, 0.1724, 0.5151], ["C", 0.1637, 0.6673, 0.5042], ["C", 0.3306, 0.002, 0.503], ["C", 0.1653, 0.1699, 0.503], ["C", 0.3344, 0.5051, 0.5032], ["C", 0.4985, 0.8362, 0.5036], ["C", 0.4984, 0.3341, 0.5039], ["C", 0.6667, 0.6708, 0.5044], ["C", 0.8316, 0.0022, 0.5039], ["C", 0.667, 0.1707, 0.5034], ["C", 0.8299, 0.5034, 0.504], ["C", 0.9998, 0.8361, 0.5032], ["C", 0.9999, 0.3371, 0.5028], ["Si", 0.1662, 0.6666, 0.4682], ["Si", 0.3328, 0.0004, 0.4678], ["Si", 0.1666, 0.1673, 0.4678], ["Si", 0.3338, 0.5011, 0.468], ["Si", 0.4999, 0.8335, 0.4682], ["Si", 0.4998, 0.3332, 0.4683], ["Si", 0.6667, 0.6674, 0.4684], ["Si", 0.8326, 0.0003, 0.4682], ["Si", 0.6668, 0.1676, 0.4681], ["Si", 0.8322, 0.5004, 0.4683], ["Si", 0.9998, 0.8335, 0.4677], ["Si", 0.9999, 0.334, 0.4678], ["C", 0.1667, 0.5, 0.4561], ["C", 0.3333, 0.8333, 0.4561], ["C", 0.1667, 1.0, 0.4561], ["C", 0.3333, 0.3333, 0.4561], ["C", 0.5, 0.6667, 0.4561], ["C", 0.5, 0.1667, 0.4561], ["C", 0.6667, 0.5, 0.4561], ["C", 0.8333, 0.8333, 0.4561], ["C", 0.6667, 1.0, 0.4561], ["C", 0.8333, 0.3333, 0.4561], ["C", 0.0, 0.6667, 0.4561], ["C", 0.0, 0.1667, 0.4561], ["Si", 0.1667, 0.5, 0.4205], ["Si", 0.3333, 0.8333, 0.4205], ["Si", 0.1667, 1.0, 0.4205], ["Si", 0.3333, 0.3333, 0.4205], ["Si", 0.5, 0.6667, 0.4205], ["Si", 0.5, 0.1667, 0.4205], ["Si", 0.6667, 0.5, 0.4205], ["Si", 0.8333, 0.8333, 0.4205], ["Si", 0.6667, 1.0, 0.4205], ["Si", 0.8333, 0.3333, 0.4205], ["Si", 0.0, 0.6667, 0.4205], ["Si", 0.0, 0.1667, 0.4205], ["C", 0.1667, 0.6667, 0.4087], ["C", 0.3333, 0.0, 0.4087], ["C", 0.1667, 0.1667, 0.4087], ["C", 0.3333, 0.5, 0.4087], ["C", 0.5, 0.8333, 0.4087], ["C", 0.5, 0.3333, 0.4087], ["C", 0.6667, 0.6667, 0.4087], ["C", 0.8333, 0.0, 0.4087], ["C", 0.6667, 0.1667, 0.4087], ["C", 0.8333, 0.5, 0.4087], ["C", 0.0, 0.8333, 0.4087], ["C", 0.0, 0.3333, 0.4087], ["Si", 0.1667, 0.6667, 0.3732], ["Si", 0.3333, 0.0, 0.3732], ["Si", 0.1667, 0.1667, 0.3732], ["Si", 0.3333, 0.5, 0.3732], ["Si", 0.5, 0.8333, 0.3732], ["Si", 0.5, 0.3333, 0.3732], ["Si", 0.6667, 0.6667, 0.3732], ["Si", 0.8333, 0.0, 0.3732], ["Si", 0.6667, 0.1667, 0.3732], ["Si", 0.8333, 0.5, 0.3732], ["Si", 0.0, 0.8333, 0.3732], ["Si", 0.0, 0.3333, 0.3732], ["C", 1.0, 0.5, 0.3615], ["C", 0.1667, 0.8333, 0.3615], ["C", 0.0, 0.0, 0.3615], ["C", 0.1667, 0.3333, 0.3615], ["C", 0.3333, 0.6667, 0.3615], ["C", 0.3333, 0.1667, 0.3615], ["C", 0.5, 0.5, 0.3615], ["C", 0.6667, 0.8333, 0.3615], ["C", 0.5, 1.0, 0.3615], ["C", 0.6667, 0.3333, 0.3615], ["C", 0.8333, 0.6667, 0.3615], ["C", 0.8333, 0.1667, 0.3615], ["Si", 1.0, 0.5, 0.3259], ["Si", 0.1667, 0.8333, 0.3259], ["Si", 0.0, 0.0, 0.3259], ["Si", 0.1667, 0.3333, 0.3259], ["Si", 0.3333, 0.6667, 0.3259], ["Si", 0.3333, 0.1667, 0.3259], ["Si", 0.5, 0.5, 0.3259], ["Si", 0.6667, 0.8333, 0.3259], ["Si", 0.5, 1.0, 0.3259], ["Si", 0.6667, 0.3333, 0.3259], ["Si", 0.8333, 0.6667, 0.3259], ["Si", 0.8333, 0.1667, 0.3259], ["C", 0.1667, 0.6667, 0.314], ["C", 0.3333, 0.0, 0.314], ["C", 0.1667, 0.1667, 0.314], ["C", 0.3333, 0.5, 0.314], ["C", 0.5, 0.8333, 0.314], ["C", 0.5, 0.3333, 0.314], ["C", 0.6667, 0.6667, 0.314], ["C", 0.8333, 0.0, 0.314], ["C", 0.6667, 0.1667, 0.314], ["C", 0.8333, 0.5, 0.314], ["C", 0.0, 0.8333, 0.314], ["C", 0.0, 0.3333, 0.314], ["H", 0.1667, 0.6667, 0.2939], ["H", 0.3333, 0.0, 0.2939], ["H", 0.1667, 0.1667, 0.2939], ["H", 0.3333, 0.5, 0.2939], ["H", 0.5, 0.8333, 0.2939], ["H", 0.5, 0.3333, 0.2939], ["H", 0.6667, 0.6667, 0.2939], ["H", 0.8333, 0.0, 0.2939], ["H", 0.6667, 0.1667, 0.2939], ["H", 0.8333, 0.5, 0.2939], ["H", 0.0, 0.8333, 0.2939], ["H", 0.0, 0.3333, 0.2939], ["Si", 0.003, 0.4969, 0.9993], ["Si", 0.1679, 0.8324, 0.9981], ["Si", 0.9972, 0.9959, 0.9958], ["Si", 0.1648, 0.3292, 0.0071], ["Si", 0.3362, 0.6684, 0.0005], ["Si", 0.3342, 0.1675, 0.0006], ["Si", 0.5008, 0.4998, 0.9991], ["Si", 0.6671, 0.8368, 0.9976], ["Si", 0.5013, 0.0018, 0.9995], ["Si", 0.6665, 0.3346, 0.9992], ["Si", 0.8363, 0.6656, 0.9987], ["Si", 0.8304, 0.1627, 0.9987], ["C", 0.1679, 0.6663, 0.0114], ["C", 0.3327, 0.9988, 0.0115], ["C", 0.1646, 0.1626, 0.0121], ["C", 0.3334, 0.4993, 0.0119], ["C", 0.501, 0.834, 0.0117], ["C", 0.5006, 0.335, 0.0121], ["C", 0.6675, 0.6675, 0.0106], ["C", 0.8337, 0.9992, 0.0108], ["C", 0.6674, 0.168, 0.0116], ["C", 0.8362, 0.4988, 0.0112], ["C", 0.0019, 0.8328, 0.0106], ["C", 0.9976, 0.3296, 0.0122], ["Si", 0.1666, 0.6676, 0.0469], ["Si", 0.3331, 0.9993, 0.0469], ["Si", 0.1655, 0.1644, 0.0478], ["Si", 0.3343, 0.5006, 0.048], ["Si", 0.5007, 0.8341, 0.047], ["Si", 0.5009, 0.334, 0.0472], ["Si", 0.6675, 0.6673, 0.0464], ["Si", 0.8331, 0.9991, 0.0463], ["Si", 0.6666, 0.1666, 0.0469], ["Si", 0.8339, 0.5002, 0.0467], ["Si", 0.0001, 0.8334, 0.0463], ["Si", 0.9984, 0.3323, 0.048], ["C", 0.1667, 0.5, 0.0591], ["C", 0.3333, 0.8333, 0.0591], ["C", 0.1667, 1.0, 0.0591], ["C", 0.3333, 0.3333, 0.0591], ["C", 0.5, 0.6667, 0.0591], ["C", 0.5, 0.1667, 0.0591], ["C", 0.6667, 0.5, 0.0591], ["C", 0.8333, 0.8333, 0.0591], ["C", 0.6667, 1.0, 0.0591], ["C", 0.8333, 0.3333, 0.0591], ["C", 0.0, 0.6667, 0.0591], ["C", 0.0, 0.1667, 0.0591], ["Si", 0.1667, 0.5, 0.0947], ["Si", 0.3333, 0.8333, 0.0947], ["Si", 0.1667, 1.0, 0.0947], ["Si", 0.3333, 0.3333, 0.0947], ["Si", 0.5, 0.6667, 0.0947], ["Si", 0.5, 0.1667, 0.0947], ["Si", 0.6667, 0.5, 0.0947], ["Si", 0.8333, 0.8333, 0.0947], ["Si", 0.6667, 1.0, 0.0947], ["Si", 0.8333, 0.3333, 0.0947], ["Si", 0.0, 0.6667, 0.0947], ["Si", 0.0, 0.1667, 0.0947], ["C", 0.1667, 0.6667, 0.1065], ["C", 0.3333, 0.0, 0.1065], ["C", 0.1667, 0.1667, 0.1065], ["C", 0.3333, 0.5, 0.1065], ["C", 0.5, 0.8333, 0.1065], ["C", 0.5, 0.3333, 0.1065], ["C", 0.6667, 0.6667, 0.1065], ["C", 0.8333, 0.0, 0.1065], ["C", 0.6667, 0.1667, 0.1065], ["C", 0.8333, 0.5, 0.1065], ["C", 0.0, 0.8333, 0.1065], ["C", 0.0, 0.3333, 0.1065], ["Si", 0.1667, 0.6667, 0.142], ["Si", 0.3333, 0.0, 0.142], ["Si", 0.1667, 0.1667, 0.142], ["Si", 0.3333, 0.5, 0.142], ["Si", 0.5, 0.8333, 0.142], ["Si", 0.5, 0.3333, 0.142], ["Si", 0.6667, 0.6667, 0.142], ["Si", 0.8333, 0.0, 0.142], ["Si", 0.6667, 0.1667, 0.142], ["Si", 0.8333, 0.5, 0.142], ["Si", 0.0, 0.8333, 0.142], ["Si", 0.0, 0.3333, 0.142], ["C", 1.0, 0.5, 0.1537], ["C", 0.1667, 0.8333, 0.1537], ["C", 0.0, 0.0, 0.1537], ["C", 0.1667, 0.3333, 0.1537], ["C", 0.3333, 0.6667, 0.1537], ["C", 0.3333, 0.1667, 0.1537], ["C", 0.5, 0.5, 0.1537], ["C", 0.6667, 0.8333, 0.1537], ["C", 0.5, 1.0, 0.1537], ["C", 0.6667, 0.3333, 0.1537], ["C", 0.8333, 0.6667, 0.1537], ["C", 0.8333, 0.1667, 0.1537], ["Si", 1.0, 0.5, 0.1893], ["Si", 0.1667, 0.8333, 0.1893], ["Si", 0.0, 0.0, 0.1893], ["Si", 0.1667, 0.3333, 0.1893], ["Si", 0.3333, 0.6667, 0.1893], ["Si", 0.3333, 0.1667, 0.1893], ["Si", 0.5, 0.5, 0.1893], ["Si", 0.6667, 0.8333, 0.1893], ["Si", 0.5, 1.0, 0.1893], ["Si", 0.6667, 0.3333, 0.1893], ["Si", 0.8333, 0.6667, 0.1893], ["Si", 0.8333, 0.1667, 0.1893], ["C", 0.1667, 0.6667, 0.2012], ["C", 0.3333, 0.0, 0.2012], ["C", 0.1667, 0.1667, 0.2012], ["C", 0.3333, 0.5, 0.2012], ["C", 0.5, 0.8333, 0.2012], ["C", 0.5, 0.3333, 0.2012], ["C", 0.6667, 0.6667, 0.2012], ["C", 0.8333, 0.0, 0.2012], ["C", 0.6667, 0.1667, 0.2012], ["C", 0.8333, 0.5, 0.2012], ["C", 0.0, 0.8333, 0.2012], ["C", 0.0, 0.3333, 0.2012], ["H", 0.1667, 0.6667, 0.2213], ["H", 0.3333, 0.0, 0.2213], ["H", 0.1667, 0.1667, 0.2213], ["H", 0.3333, 0.5, 0.2213], ["H", 0.5, 0.8333, 0.2213], ["H", 0.5, 0.3333, 0.2213], ["H", 0.6667, 0.6667, 0.2213], ["H", 0.8333, 0.0, 0.2213], ["H", 0.6667, 0.1667, 0.2213], ["H", 0.8333, 0.5, 0.2213], ["H", 0.0, 0.8333, 0.2213], ["H", 0.0, 0.3333, 0.2213], ["O", 0.8462, 0.1853, 0.5455], ["N", 0.5537, 0.3324, 0.7155], ["O", 0.0596, 0.7624, 0.5961], ["O", 0.9766, 0.4866, 0.546], ["O", 0.6558, 0.2233, 0.7541], ["N", 0.1842, 0.6109, 0.9231], ["Ca", 0.6652, 0.5141, 0.5714], ["Ca", 0.2239, 0.1046, 0.6777], ["O", 0.7067, 0.1427, 0.5878], ["O", 0.9586, 0.1039, 0.891], ["O", 0.0191, 0.5685, 0.6449], ["N", 0.0085, 0.0008, 0.9648], ["Ca", 0.4407, 0.1851, 0.8817], ["O", 0.3368, 0.5182, 0.6384], ["N", 0.0255, 0.4859, 0.9677], ["N", 0.201, 0.6478, 0.6967], ["O", 0.6617, 0.4338, 0.6541], ["Ca", 0.0794, 0.0318, 0.7912], ["O", 0.0399, 0.5682, 0.7452], ["Ca", 0.1492, 0.8274, 0.7372], ["Nb", 0.0624, 0.1512, 0.8616], ["Nb", 0.0964, 0.4924, 0.7179], ["O", 0.4998, 0.5025, 0.5461], ["Ca", 0.6746, 0.6746, 0.9469], ["Nb", 0.0092, 0.8405, 0.5668], ["Ca", 0.9566, 0.1877, 0.6845], ["O", 0.8389, 0.6587, 0.9682], ["Nb", 0.4962, 0.6976, 0.6225], ["O", 0.6587, 0.8452, 0.5474], ["O", 0.4716, 0.8083, 0.6495], ["Ca", 0.794, 0.4578, 0.7341], ["O", 0.9799, 0.1642, 0.7741], ["O", 0.8989, 0.3511, 0.7081], ["Nb", 0.5982, 0.4649, 0.6869], ["O", 0.8115, 0.5769, 0.6975], ["O", 0.3198, 0.1615, 0.5461], ["O", 0.8606, 0.0276, 0.7149], ["O", 0.1646, 0.3599, 0.7108], ["O", 0.6601, 0.881, 0.6103], ["Ca", 0.3395, 0.504, 0.57], ["Ca", 0.4436, 0.3773, 0.6319], ["Ca", 0.4959, 0.8742, 0.5724], ["O", 0.3271, 0.172, 0.9707], ["O", 0.6566, 0.3374, 0.9688], ["Ca", 0.4787, 0.1579, 0.5735], ["O", 0.8175, 0.3402, 0.9121], ["Ca", 0.9682, 0.2428, 0.8118], ["O", 0.1278, 0.3232, 0.9304], ["O", 0.8908, 0.8023, 0.6539], ["O", 0.6668, 0.3351, 0.5474], ["O", 0.0686, 0.3252, 0.8534], ["Ca", 0.1406, 0.6325, 0.572], ["Ca", 0.6173, 0.0613, 0.626], ["N", 0.853, 0.6978, 0.5495], ["Ca", 0.4768, 0.3254, 0.9448], ["Ca", 0.8498, 0.6142, 0.6252], ["O", 0.4895, 0.012, 0.5448], ["Ca", 0.8253, 0.8157, 0.6965], ["O", 0.9944, 0.9742, 0.5934], ["Nb", 0.8555, 0.3281, 0.5743], ["O", 0.1572, 0.835, 0.5464], ["O", 0.6613, 0.8412, 0.9672], ["O", 0.4044, 0.9941, 0.7205], ["Ca", 0.3386, 0.522, 0.6807], ["O", 0.9902, 0.066, 0.8293], ["Ca", 0.8157, 0.1443, 0.7445], ["O", 0.0891, 0.1611, 0.6522], ["Ca", 0.0437, 0.3942, 0.8967], ["O", 0.1766, 0.8265, 0.9668], ["Ca", 0.2158, 0.0141, 0.6172], ["O", 0.9217, 0.6359, 0.8976], ["O", 0.3572, 0.6798, 0.5988], ["O", 0.4004, 0.3472, 0.6744], ["Nb", 0.1817, 0.4977, 0.9491], ["O", 0.5842, 0.5889, 0.6101], ["Ca", 0.0415, 0.7438, 0.6754], ["O", 0.5032, 0.0043, 0.9692], ["O", 0.4898, 0.5013, 0.9686], ["O", 0.7976, 0.4438, 0.5938], ["O", 0.6225, 0.4868, 0.9159], ["O", 0.3296, 0.6745, 0.5468], ["Ca", 0.3909, 0.879, 0.6842], ["O", 0.1753, 0.3465, 0.5449], ["Ca", 0.932, 0.106, 0.9396], ["Ca", 0.8187, 0.0108, 0.5723], ["O", 0.6572, 0.3617, 0.8681], ["O", 0.3938, 0.9701, 0.6045], ["O", 0.0793, 0.9251, 0.705], ["Nb", 0.476, 0.1712, 0.7377], ["O", 0.8297, 0.1709, 0.9685], ["Ca", 0.194, 0.0142, 0.9441], ["O", 0.2396, 0.1665, 0.8665], ["O", 0.3413, 0.2343, 0.5998], ["O", 0.2572, 0.9323, 0.6572], ["O", 0.3402, 0.6589, 0.9696], ["N", 0.0291, 0.3666, 0.5894], ["Ca", 0.0644, 0.3644, 0.6312], ["O", 0.0263, 0.8889, 0.7611], ["O", 0.3138, 0.1464, 0.755], ["O", 0.0033, 0.9997, 0.5455], ["O", 0.8302, 0.1987, 0.6506], ["Ca", 0.0713, 0.0766, 0.7363], ["Ca", 0.8928, 0.9781, 0.6328], ["Ca", 0.6649, 0.1814, 0.9445], ["O", 0.578, 0.6286, 0.6911], ["Ca", 0.9885, 0.6358, 0.9418], ["O", 0.4245, 0.1091, 0.9203], ["Ca", 0.3676, 0.8378, 0.9433], ["Ca", 0.1661, 0.1868, 0.571], ["Nb", 0.755, 0.4606, 0.8967], ["Ca", 0.8373, 0.3943, 0.6682], ["Ca", 0.2424, 0.7595, 0.6287]]}, "structure_after_r2scan": {"lattice_angstrom": [[9.228, 5.328, 0.0], [-9.228, 5.328, 0.0], [0.0, 0.0, 53.19]], "sites_fractional": [["Si", 0.9949, 0.4953, 0.5153], ["Si", 0.1685, 0.8349, 0.5142], ["Si", 0.0018, 0.0018, 0.5141], ["Si", 0.1677, 0.3349, 0.5146], ["Si", 0.3341, 0.6685, 0.5153], ["Si", 0.3325, 0.1661, 0.5157], ["Si", 0.5014, 0.4996, 0.5154], ["Si", 0.665, 0.8345, 0.5165], ["Si", 0.4995, 0.0017, 0.5147], ["Si", 0.6656, 0.3313, 0.5164], ["Si", 0.8353, 0.6704, 0.5158], ["Si", 0.8358, 0.1698, 0.515], ["C", 0.1644, 0.665, 0.5042], ["C", 0.3326, 0.0004, 0.503], ["C", 0.1671, 0.1675, 0.5031], ["C", 0.3355, 0.5025, 0.5035], ["C", 0.4998, 0.8341, 0.5035], ["C", 0.5002, 0.3324, 0.5039], ["C", 0.6681, 0.6689, 0.5043], ["C", 0.8334, 0.0004, 0.504], ["C", 0.6682, 0.1679, 0.5035], ["C", 0.8314, 0.501, 0.5043], ["C", 0.0013, 0.8344, 0.5033], ["C", 0.0009, 0.3346, 0.5029], ["Si", 0.1662, 0.6661, 0.4681], ["Si", 0.333, 0.0001, 0.4677], ["Si", 0.1668, 0.1668, 0.4678], ["Si", 0.334, 0.5006, 0.468], ["Si", 0.5001, 0.8332, 0.4681], ["Si", 0.5, 0.3329, 0.4683], ["Si", 0.667, 0.667, 0.4683], ["Si", 0.833, 0.0, 0.4681], ["Si", 0.6669, 0.1671, 0.4681], ["Si", 0.8324, 0.5001, 0.4683], ["Si", 1.0, 0.8332, 0.4676], ["Si", 0.0, 0.3336, 0.4677], ["C", 0.1667, 0.5, 0.4561], ["C", 0.3333, 0.8333, 0.4561], ["C", 0.1667, 1.0, 0.4561], ["C", 0.3333, 0.3333, 0.4561], ["C", 0.5, 0.6667, 0.4561], ["C", 0.5, 0.1667, 0.4561], ["C", 0.6667, 0.5, 0.4561], ["C", 0.8333, 0.8333, 0.4561], ["C", 0.6667, 1.0, 0.4561], ["C", 0.8333, 0.3333, 0.4561], ["C", 0.0, 0.6667, 0.4561], ["C", 0.0, 0.1667, 0.4561], ["Si", 0.1667, 0.5, 0.4205], ["Si", 0.3333, 0.8333, 0.4205], ["Si", 0.1667, 1.0, 0.4205], ["Si", 0.3333, 0.3333, 0.4205], ["Si", 0.5, 0.6667, 0.4205], ["Si", 0.5, 0.1667, 0.4205], ["Si", 0.6667, 0.5, 0.4205], ["Si", 0.8333, 0.8333, 0.4205], ["Si", 0.6667, 1.0, 0.4205], ["Si", 0.8333, 0.3333, 0.4205], ["Si", 0.0, 0.6667, 0.4205], ["Si", 0.0, 0.1667, 0.4205], ["C", 0.1667, 0.6667, 0.4087], ["C", 0.3333, 0.0, 0.4087], ["C", 0.1667, 0.1667, 0.4087], ["C", 0.3333, 0.5, 0.4087], ["C", 0.5, 0.8333, 0.4087], ["C", 0.5, 0.3333, 0.4087], ["C", 0.6667, 0.6667, 0.4087], ["C", 0.8333, 0.0, 0.4087], ["C", 0.6667, 0.1667, 0.4087], ["C", 0.8333, 0.5, 0.4087], ["C", 0.0, 0.8333, 0.4087], ["C", 0.0, 0.3333, 0.4087], ["Si", 0.1667, 0.6667, 0.3732], ["Si", 0.3333, 0.0, 0.3732], ["Si", 0.1667, 0.1667, 0.3732], ["Si", 0.3333, 0.5, 0.3732], ["Si", 0.5, 0.8333, 0.3732], ["Si", 0.5, 0.3333, 0.3732], ["Si", 0.6667, 0.6667, 0.3732], ["Si", 0.8333, 0.0, 0.3732], ["Si", 0.6667, 0.1667, 0.3732], ["Si", 0.8333, 0.5, 0.3732], ["Si", 0.0, 0.8333, 0.3732], ["Si", 0.0, 0.3333, 0.3732], ["C", 1.0, 0.5, 0.3615], ["C", 0.1667, 0.8333, 0.3615], ["C", 0.0, 0.0, 0.3615], ["C", 0.1667, 0.3333, 0.3615], ["C", 0.3333, 0.6667, 0.3615], ["C", 0.3333, 0.1667, 0.3615], ["C", 0.5, 0.5, 0.3615], ["C", 0.6667, 0.8333, 0.3615], ["C", 0.5, 1.0, 0.3615], ["C", 0.6667, 0.3333, 0.3615], ["C", 0.8333, 0.6667, 0.3615], ["C", 0.8333, 0.1667, 0.3615], ["Si", 1.0, 0.5, 0.3259], ["Si", 0.1667, 0.8333, 0.3259], ["Si", 0.0, 0.0, 0.3259], ["Si", 0.1667, 0.3333, 0.3259], ["Si", 0.3333, 0.6667, 0.3259], ["Si", 0.3333, 0.1667, 0.3259], ["Si", 0.5, 0.5, 0.3259], ["Si", 0.6667, 0.8333, 0.3259], ["Si", 0.5, 1.0, 0.3259], ["Si", 0.6667, 0.3333, 0.3259], ["Si", 0.8333, 0.6667, 0.3259], ["Si", 0.8333, 0.1667, 0.3259], ["C", 0.1667, 0.6667, 0.314], ["C", 0.3333, 0.0, 0.314], ["C", 0.1667, 0.1667, 0.314], ["C", 0.3333, 0.5, 0.314], ["C", 0.5, 0.8333, 0.314], ["C", 0.5, 0.3333, 0.314], ["C", 0.6667, 0.6667, 0.314], ["C", 0.8333, 0.0, 0.314], ["C", 0.6667, 0.1667, 0.314], ["C", 0.8333, 0.5, 0.314], ["C", 0.0, 0.8333, 0.314], ["C", 0.0, 0.3333, 0.314], ["H", 0.1667, 0.6667, 0.2939], ["H", 0.3333, 0.0, 0.2939], ["H", 0.1667, 0.1667, 0.2939], ["H", 0.3333, 0.5, 0.2939], ["H", 0.5, 0.8333, 0.2939], ["H", 0.5, 0.3333, 0.2939], ["H", 0.6667, 0.6667, 0.2939], ["H", 0.8333, 0.0, 0.2939], ["H", 0.6667, 0.1667, 0.2939], ["H", 0.8333, 0.5, 0.2939], ["H", 0.0, 0.8333, 0.2939], ["H", 0.0, 0.3333, 0.2939], ["Si", 0.0022, 0.4982, 0.9996], ["Si", 0.166, 0.8331, 0.9987], ["Si", 0.9975, 0.9981, 0.9969], ["Si", 0.165, 0.3299, 0.0071], ["Si", 0.3348, 0.6685, 0.0004], ["Si", 0.335, 0.1696, 0.0006], ["Si", 0.501, 0.5009, 0.9992], ["Si", 0.6667, 0.8388, 0.9982], ["Si", 0.4999, 0.0016, 0.0003], ["Si", 0.6672, 0.335, 0.9996], ["Si", 0.8344, 0.6671, 0.9997], ["Si", 0.8308, 0.1637, 0.9994], ["C", 0.1675, 0.6672, 0.0114], ["C", 0.3316, 0.0, 0.0115], ["C", 0.1653, 0.1638, 0.0121], ["C", 0.3334, 0.5, 0.0117], ["C", 0.4995, 0.8338, 0.0117], ["C", 0.5014, 0.3361, 0.012], ["C", 0.6663, 0.6688, 0.0109], ["C", 0.8336, 0.0002, 0.0112], ["C", 0.667, 0.1681, 0.0118], ["C", 0.8356, 0.4999, 0.0113], ["C", 0.0007, 0.8338, 0.011], ["C", 0.998, 0.3309, 0.0122], ["Si", 0.1665, 0.6676, 0.047], ["Si", 0.3328, 0.9996, 0.047], ["Si", 0.1656, 0.1649, 0.0479], ["Si", 0.334, 0.5004, 0.048], ["Si", 0.5002, 0.8338, 0.0471], ["Si", 0.501, 0.3341, 0.0472], ["Si", 0.6671, 0.6673, 0.0466], ["Si", 0.8329, 0.9991, 0.0466], ["Si", 0.6664, 0.1665, 0.047], ["Si", 0.8339, 0.5002, 0.0469], ["Si", 0.9999, 0.8335, 0.0466], ["Si", 0.9987, 0.3324, 0.0481], ["C", 0.1667, 0.5, 0.0591], ["C", 0.3333, 0.8333, 0.0591], ["C", 0.1667, 1.0, 0.0591], ["C", 0.3333, 0.3333, 0.0591], ["C", 0.5, 0.6667, 0.0591], ["C", 0.5, 0.1667, 0.0591], ["C", 0.6667, 0.5, 0.0591], ["C", 0.8333, 0.8333, 0.0591], ["C", 0.6667, 1.0, 0.0591], ["C", 0.8333, 0.3333, 0.0591], ["C", 0.0, 0.6667, 0.0591], ["C", 0.0, 0.1667, 0.0591], ["Si", 0.1667, 0.5, 0.0947], ["Si", 0.3333, 0.8333, 0.0947], ["Si", 0.1667, 1.0, 0.0947], ["Si", 0.3333, 0.3333, 0.0947], ["Si", 0.5, 0.6667, 0.0947], ["Si", 0.5, 0.1667, 0.0947], ["Si", 0.6667, 0.5, 0.0947], ["Si", 0.8333, 0.8333, 0.0947], ["Si", 0.6667, 1.0, 0.0947], ["Si", 0.8333, 0.3333, 0.0947], ["Si", 0.0, 0.6667, 0.0947], ["Si", 0.0, 0.1667, 0.0947], ["C", 0.1667, 0.6667, 0.1065], ["C", 0.3333, 0.0, 0.1065], ["C", 0.1667, 0.1667, 0.1065], ["C", 0.3333, 0.5, 0.1065], ["C", 0.5, 0.8333, 0.1065], ["C", 0.5, 0.3333, 0.1065], ["C", 0.6667, 0.6667, 0.1065], ["C", 0.8333, 0.0, 0.1065], ["C", 0.6667, 0.1667, 0.1065], ["C", 0.8333, 0.5, 0.1065], ["C", 0.0, 0.8333, 0.1065], ["C", 0.0, 0.3333, 0.1065], ["Si", 0.1667, 0.6667, 0.142], ["Si", 0.3333, 0.0, 0.142], ["Si", 0.1667, 0.1667, 0.142], ["Si", 0.3333, 0.5, 0.142], ["Si", 0.5, 0.8333, 0.142], ["Si", 0.5, 0.3333, 0.142], ["Si", 0.6667, 0.6667, 0.142], ["Si", 0.8333, 0.0, 0.142], ["Si", 0.6667, 0.1667, 0.142], ["Si", 0.8333, 0.5, 0.142], ["Si", 0.0, 0.8333, 0.142], ["Si", 0.0, 0.3333, 0.142], ["C", 1.0, 0.5, 0.1537], ["C", 0.1667, 0.8333, 0.1537], ["C", 0.0, 0.0, 0.1537], ["C", 0.1667, 0.3333, 0.1537], ["C", 0.3333, 0.6667, 0.1537], ["C", 0.3333, 0.1667, 0.1537], ["C", 0.5, 0.5, 0.1537], ["C", 0.6667, 0.8333, 0.1537], ["C", 0.5, 1.0, 0.1537], ["C", 0.6667, 0.3333, 0.1537], ["C", 0.8333, 0.6667, 0.1537], ["C", 0.8333, 0.1667, 0.1537], ["Si", 1.0, 0.5, 0.1893], ["Si", 0.1667, 0.8333, 0.1893], ["Si", 0.0, 0.0, 0.1893], ["Si", 0.1667, 0.3333, 0.1893], ["Si", 0.3333, 0.6667, 0.1893], ["Si", 0.3333, 0.1667, 0.1893], ["Si", 0.5, 0.5, 0.1893], ["Si", 0.6667, 0.8333, 0.1893], ["Si", 0.5, 1.0, 0.1893], ["Si", 0.6667, 0.3333, 0.1893], ["Si", 0.8333, 0.6667, 0.1893], ["Si", 0.8333, 0.1667, 0.1893], ["C", 0.1667, 0.6667, 0.2012], ["C", 0.3333, 0.0, 0.2012], ["C", 0.1667, 0.1667, 0.2012], ["C", 0.3333, 0.5, 0.2012], ["C", 0.5, 0.8333, 0.2012], ["C", 0.5, 0.3333, 0.2012], ["C", 0.6667, 0.6667, 0.2012], ["C", 0.8333, 0.0, 0.2012], ["C", 0.6667, 0.1667, 0.2012], ["C", 0.8333, 0.5, 0.2012], ["C", 0.0, 0.8333, 0.2012], ["C", 0.0, 0.3333, 0.2012], ["H", 0.1667, 0.6667, 0.2213], ["H", 0.3333, 0.0, 0.2213], ["H", 0.1667, 0.1667, 0.2213], ["H", 0.3333, 0.5, 0.2213], ["H", 0.5, 0.8333, 0.2213], ["H", 0.5, 0.3333, 0.2213], ["H", 0.6667, 0.6667, 0.2213], ["H", 0.8333, 0.0, 0.2213], ["H", 0.6667, 0.1667, 0.2213], ["H", 0.8333, 0.5, 0.2213], ["H", 0.0, 0.8333, 0.2213], ["H", 0.0, 0.3333, 0.2213], ["O", 0.8488, 0.1804, 0.5457], ["N", 0.5944, 0.2951, 0.7109], ["O", 0.0666, 0.7576, 0.596], ["O", 0.9794, 0.4807, 0.5463], ["O", 0.6849, 0.2102, 0.755], ["N", 0.1769, 0.6236, 0.9235], ["Ca", 0.6723, 0.5075, 0.5709], ["Ca", 0.2382, 0.0869, 0.6779], ["O", 0.7157, 0.136, 0.5882], ["O", 0.9143, 0.0239, 0.8967], ["O", 0.0373, 0.5578, 0.6449], ["N", 0.0103, 0.0076, 0.9656], ["Ca", 0.4083, 0.1291, 0.883], ["O", 0.3607, 0.5073, 0.6389], ["N", 0.021, 0.4882, 0.9676], ["N", 0.2338, 0.632, 0.6959], ["O", 0.6849, 0.4274, 0.6536], ["Ca", 0.984, 0.9445, 0.7982], ["O", 0.0698, 0.5639, 0.7447], ["Ca", 0.1735, 0.8239, 0.7412], ["Nb", 0.0246, 0.1017, 0.8692], ["Nb", 0.1253, 0.4837, 0.7177], ["O", 0.5067, 0.5004, 0.5461], ["Ca", 0.676, 0.6845, 0.9476], ["Nb", 0.0124, 0.8354, 0.5665], ["Ca", 0.9688, 0.1712, 0.6871], ["O", 0.8337, 0.6628, 0.9692], ["Nb", 0.5185, 0.6877, 0.622], ["O", 0.6624, 0.8407, 0.5471], ["O", 0.4944, 0.7989, 0.649], ["Ca", 0.8232, 0.4351, 0.7327], ["O", 0.9234, 0.1, 0.7835], ["O", 0.9358, 0.3568, 0.7044], ["Nb", 0.6218, 0.4456, 0.6864], ["O", 0.8318, 0.5658, 0.6984], ["O", 0.3266, 0.1595, 0.5462], ["O", 0.8825, 0.0102, 0.7184], ["O", 0.1893, 0.3462, 0.7139], ["O", 0.6783, 0.8714, 0.6099], ["Ca", 0.3401, 0.4994, 0.5678], ["Ca", 0.464, 0.3661, 0.6315], ["Ca", 0.5012, 0.8646, 0.5715], ["O", 0.3328, 0.1803, 0.9705], ["O", 0.6622, 0.3376, 0.969], ["Ca", 0.4869, 0.1517, 0.5726], ["O", 0.8008, 0.3064, 0.9108], ["Ca", 0.9272, 0.1954, 0.8207], ["O", 0.1194, 0.3339, 0.9274], ["O", 0.9139, 0.7985, 0.6558], ["O", 0.6687, 0.3294, 0.5474], ["O", 0.0295, 0.2764, 0.8598], ["Ca", 0.1439, 0.6303, 0.5714], ["Ca", 0.6287, 0.0443, 0.6254], ["N", 0.8563, 0.6946, 0.5496], ["Ca", 0.4919, 0.3333, 0.9453], ["Ca", 0.8675, 0.6094, 0.6247], ["O", 0.4915, 0.0044, 0.5448], ["Ca", 0.8431, 0.7969, 0.6975], ["O", 0.0063, 0.9719, 0.5942], ["Nb", 0.8658, 0.3219, 0.5745], ["O", 0.1608, 0.8327, 0.5463], ["O", 0.6622, 0.847, 0.9678], ["O", 0.4773, 0.9643, 0.722], ["Ca", 0.3603, 0.4997, 0.6812], ["O", 0.9446, 0.014, 0.837], ["Ca", 0.7868, 0.0659, 0.7503], ["O", 0.1059, 0.1551, 0.655], ["Ca", 0.0417, 0.4264, 0.8952], ["O", 0.17, 0.8272, 0.9673], ["Ca", 0.2259, 0.9973, 0.6164], ["O", 0.9259, 0.564, 0.8845], ["O", 0.377, 0.6679, 0.5988], ["O", 0.4231, 0.3276, 0.6746], ["Nb", 0.1751, 0.504, 0.9483], ["O", 0.6126, 0.5825, 0.6117], ["Ca", 0.0621, 0.7273, 0.6764], ["O", 0.4995, 0.0029, 0.97], ["O", 0.4934, 0.5038, 0.9684], ["O", 0.8063, 0.4378, 0.5938], ["O", 0.6768, 0.5081, 0.9184], ["O", 0.3309, 0.6717, 0.5465], ["Ca", 0.4175, 0.8633, 0.6836], ["O", 0.1735, 0.3367, 0.5449], ["Ca", 0.9331, 0.1112, 0.94], ["Ca", 0.8264, 0.0038, 0.5717], ["O", 0.6095, 0.3178, 0.8701], ["O", 0.4036, 0.9541, 0.6046], ["O", 0.1025, 0.9073, 0.7073], ["Nb", 0.5155, 0.1423, 0.7348], ["O", 0.833, 0.1733, 0.9691], ["Ca", 0.1934, 0.018, 0.9454], ["O", 0.2017, 0.1162, 0.873], ["O", 0.3502, 0.22, 0.6005], ["O", 0.2749, 0.916, 0.6581], ["O", 0.3354, 0.6574, 0.9692], ["N", 0.0378, 0.3604, 0.5902], ["Ca", 0.0907, 0.3547, 0.6314], ["O", 0.0436, 0.8822, 0.7646], ["O", 0.3384, 0.1029, 0.7473], ["O", 0.0078, 0.9961, 0.5458], ["O", 0.8426, 0.1723, 0.6513], ["Ca", 0.0991, 0.0625, 0.7383], ["Ca", 0.9093, 0.9744, 0.634], ["Ca", 0.6635, 0.1725, 0.9461], ["O", 0.5953, 0.6042, 0.6935], ["Ca", 0.9725, 0.6323, 0.9438], ["O", 0.4204, 0.0942, 0.9219], ["Ca", 0.3597, 0.8442, 0.944], ["Ca", 0.1752, 0.1815, 0.571], ["Nb", 0.7455, 0.4269, 0.8946], ["Ca", 0.8542, 0.375, 0.6657], ["Ca", 0.2623, 0.7467, 0.6288]]}, "definitions": "The barrier for holes is the channel's valence edge less the insulator's, and that for electrons is the insulator's conduction edge less the channel's. By our own rule, the glass's valence edge passes over one filled level for every 20 anions, which in oxides usually puts it 0.2 to 0.7 eV under the highest, and with nitrogen can put it further. Its conduction edge passes over up to as many empty levels that are spread over fewer than ten atoms.", "run_times": ["r²SCAN and HSE06 on the channel's crystal (8 atoms): 8 s on 16 vCPUs (Intel Xeon).", "melt, quench and vibrations of the glass with PET-MAD, 6 runs (112 atoms): 1,343 to 2,165 s each on 4 vCPUs (AMD EPYC, Intel Xeon).", "r²SCAN relaxation of the glass in the DFT code, 6 runs (112 atoms): 249 to 1,914 s each on 16 vCPUs (AMD EPYC, Intel Xeon).", "levels of the glass in the DFT code, once with HSE06 and twice with dielectric-dependent PBE0, 6 runs (112 atoms): 320 to 601 s each on 16 vCPUs (AMD EPYC, Intel Xeon).", "melt and quench of the insulator on the channel with PET-MAD, 10 runs (280 atoms): 1,275 to 2,240 s each on 16 vCPUs (AMD EPYC).", "r²SCAN relaxation of the stack in the DFT code, 10 runs (376 atoms): 302 to 714 s each on 16 vCPUs (AMD EPYC, Intel Xeon)."]}